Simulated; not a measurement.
{"material": "Nb(110) on ZrO₂(210) (polar orthorhombic hafnia structure)", "family": "metal films on oxides and halides", "design": {"metal": "Nb(110)", "substrate": "o-ZrO2(210)"}, "interface": "Nb(110) on ZrO₂(210) (polar orthorhombic hafnia structure)", "metal_structure": "bcc", "model": "A clean film on a clean face, at 0 K. It is strained to a common cell with at least six of its atoms to a layer, and never to a smaller one or a multiple of that, even where the two lattices match, so it usually meets the face at many different sites. The work of adhesion is the work to part them, or twice the metal's surface energy if that is less. The contact angle follows from it by the Young–Dupré equation.", "method": "r²SCAN+rVV10 with PAW at 450 eV, in the DFT code. The learned potential PET-MAD searched for the face's reconstruction and the film's placing, and DFT relaxed the lowest that it found, with the ceramic's lower half held and the film's outer layers rigid. There is no dipole correction. Each material's crystal and surface energy, and an insulator's band edges, were calculated once beforehand, and aren't among this design's timed runs.", "check_against_measurements": {"summary": "The work of adhesion was compared with published wetting, mostly read at second hand (Harding 1970, Ogino 1973, Li 1992, Gladkikh 2015, and others). Nearly all is of liquid drops, whose works were divided by 0.78, the median ratio of the liquids' measured tensions to the calculated surface energies. On 46 pairs, changes were 0.73 J/m² off, against 0.84 for predicting none, but changes of substrate alone were no better than predicting none, and Fe, Co and Ni on silica came out about 1 J/m² too low. So the least change is supported only for a change of metal. A single contact angle, fitted to all pairs, does better, at 0.60. Pairs that reacted in the laboratory were left out, though some are allowed here, such as Ti on MgO. The angle was not scored, and the height and the barrier are unchecked. Three pairs that were found later, on Y₂O₃ and BaTiO₃, were missed by 0.4 to 0.6 J/m², and leave those figures nearly as they are. Only 16 of the listed crystals were compared, so the rest are unchecked, as are films of Sb, Bi and compounds.", "properties": {"work of adhesion": {"bar": "missed, with an error in a change of 0.73 J/m² where at most 0.45 was allowed, and 73% of signs right where 80% were needed", "least_change_taken_as_resolved": "0.8 J/m²"}}, "failed": {"a work of adhesion's change between two substrates": "an error in a change of 0.68 J/m², against a bar of 0.45 and 0.60 for predicting no change"}}, "work_of_adhesion_J_per_m2": 1.73, "work_to_part_J_per_m2": 1.73, "work_to_part_before_sides_relax_J_per_m2": 3.3, "work_to_part_by_PET_MAD_J_per_m2": 1.47, "contact_angle_degrees": 107, "metal_surface_energy_J_per_m2": 2.48, "ceramic_surface_energy_mean_of_both_faces_J_per_m2": 1.75, "first_layer_above_highest_ceramic_atom_angstrom": 1.4, "first_layer_to_nearest_ceramic_atom": {"Nb–O": {"least_angstrom": 2.01, "mean_angstrom": 2.53}, "Nb–Zr": {"least_angstrom": 2.72, "mean_angstrom": 3.14}}, "in_the_top_angstrom_of_a_cell_of_the_bare_face": "4 O and 2 Zr", "area_angstrom2": 116.1, "film_principal_strains": [0.0285, -0.0205], "angle_as_laid_between_film_shortest_in_plane_bond_and_face_shortest_repeat_degrees": 53.4, "k_mesh": [3, 2, 1], "electron_barrier_with_HSE06_edges_eV": 1.27, "ceramic_HSE06_gap_on_its_mesh_eV": 5.52, "barrier_range_over_the_middle_atoms_eV": 0.74, "barrier_definition": "The bulk's HSE06 conduction edge, lined up on the electrostatic potential at the slab's middle atoms, less the slab's r²SCAN+rVV10 Fermi level. The range is the span of those atoms' line-ups. That span is between single sites of a thin, relaxed slab, and isn't the mean's error. In 173 test designs the innermost atoms alone moved the mean by at most about 0.25 eV.", "bulk_HSE06_and_r2SCAN_edges_seconds_on_16_CPUs": 137, "crystals": ["ZrO₂ is indexed in Pca21, with a = 5.271 Å, b = 5.061 Å, c = 5.084 Å, as DFT relaxed it. It started from the Materials Project's entry mp-556605, which PET-MAD relaxed first."], "structure_relaxed_by_PET_MAD": {"cell_angstrom": [[0.0, -10.169, 0.0], [11.413, -5.084, 0.0], [0.0, 0.0, 28.722]], "elements": ["O", "O", "Zr", "Zr", "Zr", "Zr", "O", "O", "O", "O", "O", "O", "O", "O", "O", "O", "O", "O", "Zr", "Zr", "Zr", "Zr", "O", "O", "O", "O", "Zr", "Zr", "Zr", "Zr", "O", "O", "O", "O", "O", "O", "O", "O", "O", "O", "O", "O", "Zr", "Zr", "Zr", "Zr", "O", "O", "O", "O", "Zr", "Zr", "Zr", "Zr", "O", "O", "O", "O", "O", "O", "O", "O", "O", "O", "O", "O", "Zr", "Zr", "Zr", "Zr", "O", "O", "O", "O", "Zr", "Zr", "Zr", "Zr", "O", "O", "O", "O", "O", "O", "O", "O", "O", "O", "O", "O", "Zr", "Zr", "Zr", "Zr", "O", "O", "Nb", "Nb", "Nb", "Nb", "Nb", "Nb", "Nb", "Nb", "Nb", "Nb", "Nb", "Nb", "Nb", "Nb", "Nb", "Nb", "Nb", "Nb", "Nb", "Nb", "Nb", "Nb", "Nb", "Nb", "Nb", "Nb", "Nb", "Nb", "Nb", "Nb", "Nb", "Nb", "Nb", "Nb", "Nb", "Nb", "Nb", "Nb", "Nb", "Nb", "Nb", "Nb", "Nb", "Nb", "Nb", "Nb", "Nb", "Nb", "Nb", "Nb", "Nb", "Nb", "Nb", "Nb", "Nb", "Nb", "Nb", "Nb", "Nb", "Nb"], "positions_angstrom": [[10.272, -9.264, 5.537], [10.272, -14.348, 5.537], [0.223, -8.08, 6.309], [0.223, -2.996, 6.309], [5.986, -10.02, 6.143], [5.986, -4.936, 6.143], [4.438, -8.983, 5.5], [4.438, -3.899, 5.5], [7.579, -8.811, 6.306], [7.579, -3.727, 6.306], [7.705, -6.22, 6.546], [7.705, -11.305, 6.546], [1.831, -9.231, 6.485], [1.831, -4.147, 6.485], [1.883, -6.706, 6.622], [1.883, -1.622, 6.622], [5.22, -6.67, 6.89], [5.22, -11.754, 6.89], [3.53, -7.872, 6.917], [3.53, -2.788, 6.917], [9.207, -10.059, 7.046], [9.207, -4.975, 7.046], [10.495, -6.694, 7.254], [10.495, -11.778, 7.254], [5.668, -9.215, 7.963], [5.668, -4.131, 7.963], [7.072, -7.538, 7.973], [7.072, -12.623, 7.973], [1.585, -10.334, 8.22], [1.585, -5.25, 8.22], [11.138, -9.17, 8.043], [11.138, -14.254, 8.043], [3.166, -8.957, 8.626], [3.166, -3.873, 8.626], [3.269, -6.398, 8.846], [3.269, -11.482, 8.846], [8.581, -8.883, 8.72], [8.581, -13.968, 8.72], [8.648, -6.36, 9.026], [8.648, -11.444, 9.026], [0.803, -6.888, 9.332], [0.803, -1.804, 9.332], [10.329, -7.62, 9.271], [10.329, -12.704, 9.271], [4.773, -10.162, 9.559], [4.773, -5.077, 9.559], [5.906, -6.916, 9.575], [5.906, -12.0, 9.575], [1.365, -9.447, 10.279], [1.33, -4.349, 10.283], [2.511, -7.64, 10.36], [2.518, -2.592, 10.353], [8.389, -10.141, 10.555], [8.424, -5.035, 10.565], [6.494, -9.413, 10.593], [6.514, -4.317, 10.592], [10.085, -8.929, 10.85], [10.142, -14.0, 10.884], [10.202, -6.349, 11.271], [10.111, -11.451, 11.15], [4.05, -8.955, 11.159], [4.06, -3.85, 11.111], [4.058, -6.39, 11.294], [4.162, -11.496, 11.452], [7.652, -6.692, 11.782], [7.607, -11.76, 11.884], [5.743, -7.678, 11.576], [5.801, -2.622, 11.672], [0.39, -10.14, 11.828], [0.283, -5.117, 11.841], [1.353, -6.932, 11.908], [1.502, -1.724, 11.996], [8.297, -9.305, 12.564], [8.301, -4.211, 12.55], [9.422, -7.664, 12.692], [9.554, -12.744, 12.693], [3.936, -10.208, 13.13], [3.899, -5.166, 13.006], [2.047, -9.403, 12.987], [2.014, -4.358, 12.846], [5.604, -9.05, 13.411], [5.583, -4.023, 13.296], [5.527, -6.585, 13.327], [5.482, -11.631, 13.784], [11.016, -8.786, 13.269], [10.91, -14.153, 13.446], [11.162, -6.503, 14.589], [10.987, -11.474, 13.737], [2.984, -6.664, 14.071], [2.756, -1.315, 14.774], [1.214, -7.714, 13.924], [1.341, -2.695, 13.84], [7.21, -10.503, 13.771], [7.129, -5.43, 13.61], [8.55, -6.895, 14.349], [8.51, -12.123, 14.354], [10.169, -21.655, 15.855], [7.703, -19.903, 16.472], [5.515, -18.443, 15.598], [3.331, -16.652, 16.05], [1.07, -14.885, 16.306], [10.151, -18.087, 15.969], [7.875, -16.528, 16.303], [5.584, -14.825, 16.204], [3.271, -13.179, 16.229], [1.043, -11.408, 16.342], [10.372, -14.838, 15.735], [7.94, -13.161, 16.077], [5.509, -21.726, 16.023], [3.338, -20.035, 16.226], [1.035, -18.289, 16.626], [10.1, -23.335, 18.434], [7.859, -21.692, 18.474], [5.562, -19.973, 18.472], [3.372, -18.273, 18.561], [1.016, -16.508, 18.555], [10.147, -19.952, 18.428], [7.871, -18.255, 18.516], [5.598, -16.599, 18.458], [3.348, -14.91, 18.552], [1.004, -13.201, 18.529], [10.132, -16.574, 18.446], [7.884, -14.866, 18.52], [5.591, -13.234, 18.485], [3.342, -11.516, 18.54], [0.996, -9.823, 18.611], [10.155, -21.671, 20.892], [7.872, -19.976, 20.892], [5.59, -18.282, 20.892], [3.307, -16.587, 20.892], [1.024, -14.892, 20.892], [10.155, -18.282, 20.892], [7.872, -16.587, 20.892], [5.59, -14.892, 20.892], [3.307, -13.197, 20.892], [1.024, -11.502, 20.892], [10.155, -14.892, 20.892], [7.872, -13.197, 20.892], [5.59, -21.671, 20.892], [3.307, -19.976, 20.892], [1.024, -18.282, 20.892], [10.155, -23.366, 23.222], [7.872, -21.671, 23.222], [5.59, -19.976, 23.222], [3.307, -18.282, 23.222], [1.025, -16.587, 23.222], [10.155, -19.976, 23.222], [7.872, -18.282, 23.222], [5.59, -16.587, 23.222], [3.307, -14.892, 23.222], [1.025, -13.197, 23.222], [10.155, -16.587, 23.222], [7.872, -14.892, 23.222], [5.59, -13.197, 23.222], [3.307, -11.502, 23.222], [1.025, -9.808, 23.222]]}, "structure_relaxed_by_DFT": {"cell_angstrom": [[0.0, -10.169, 0.0], [11.413, -5.084, 0.0], [0.0, 0.0, 28.722]], "elements": ["O", "O", "Zr", "Zr", "Zr", "Zr", "O", "O", "O", "O", "O", "O", "O", "O", "O", "O", "O", "O", "Zr", "Zr", "Zr", "Zr", "O", "O", "O", "O", "Zr", "Zr", "Zr", "Zr", "O", "O", "O", "O", "O", "O", "O", "O", "O", "O", "O", "O", "Zr", "Zr", "Zr", "Zr", "O", "O", "O", "O", "Zr", "Zr", "Zr", "Zr", "O", "O", "O", "O", "O", "O", "O", "O", "O", "O", "O", "O", "Zr", "Zr", "Zr", "Zr", "O", "O", "O", "O", "Zr", "Zr", "Zr", "Zr", "O", "O", "O", "O", "O", "O", "O", "O", "O", "O", "O", "O", "Zr", "Zr", "Zr", "Zr", "O", "O", "Nb", "Nb", "Nb", "Nb", "Nb", "Nb", "Nb", "Nb", "Nb", "Nb", "Nb", "Nb", "Nb", "Nb", "Nb", "Nb", "Nb", "Nb", "Nb", "Nb", "Nb", "Nb", "Nb", "Nb", "Nb", "Nb", "Nb", "Nb", "Nb", "Nb", "Nb", "Nb", "Nb", "Nb", "Nb", "Nb", "Nb", "Nb", "Nb", "Nb", "Nb", "Nb", "Nb", "Nb", "Nb", "Nb", "Nb", "Nb", "Nb", "Nb", "Nb", "Nb", "Nb", "Nb", "Nb", "Nb", "Nb", "Nb", "Nb", "Nb"], "positions_angstrom": [[10.272, -9.264, 5.537], [10.272, -14.348, 5.537], [0.223, -8.08, 6.309], [0.223, -2.996, 6.309], [5.986, -10.02, 6.143], [5.986, -4.936, 6.143], [4.438, -8.983, 5.5], [4.438, -3.899, 5.5], [7.579, -8.811, 6.306], [7.579, -3.727, 6.306], [7.705, -6.22, 6.546], [7.705, -11.305, 6.546], [1.831, -9.231, 6.485], [1.831, -4.147, 6.485], [1.883, -6.706, 6.622], [1.883, -1.622, 6.622], [5.22, -6.67, 6.89], [5.22, -11.754, 6.89], [3.53, -7.872, 6.917], [3.53, -2.788, 6.917], [9.207, -10.059, 7.046], [9.207, -4.975, 7.046], [10.495, -6.694, 7.254], [10.495, -11.778, 7.254], [5.668, -9.215, 7.963], [5.668, -4.131, 7.963], [7.072, -7.538, 7.973], [7.072, -12.623, 7.973], [1.585, -10.334, 8.22], [1.585, -5.25, 8.22], [11.138, -9.17, 8.043], [11.138, -14.254, 8.043], [3.166, -8.957, 8.626], [3.166, -3.873, 8.626], [3.269, -6.398, 8.846], [3.269, -11.482, 8.846], [8.581, -8.883, 8.72], [8.581, -13.968, 8.72], [8.648, -6.36, 9.026], [8.648, -11.444, 9.026], [0.803, -6.888, 9.332], [0.803, -1.804, 9.332], [10.329, -7.62, 9.271], [10.329, -12.704, 9.271], [4.773, -10.162, 9.559], [4.773, -5.077, 9.559], [5.906, -6.916, 9.575], [5.906, -12.0, 9.575], [1.352, -9.451, 10.251], [1.322, -4.354, 10.246], [2.514, -7.652, 10.378], [2.517, -2.598, 10.377], [8.39, -10.152, 10.58], [8.415, -5.055, 10.605], [6.494, -9.421, 10.577], [6.522, -4.326, 10.564], [10.078, -8.935, 10.826], [10.139, -14.01, 10.862], [10.2, -6.36, 11.282], [10.125, -11.463, 11.113], [4.043, -8.948, 11.115], [4.067, -3.844, 11.085], [4.087, -6.389, 11.306], [4.147, -11.496, 11.409], [7.639, -6.721, 11.804], [7.631, -11.794, 11.846], [5.74, -7.703, 11.608], [5.788, -2.607, 11.69], [0.391, -10.141, 11.833], [0.281, -5.139, 11.825], [1.357, -6.951, 11.887], [1.517, -1.712, 11.994], [8.313, -9.329, 12.569], [8.315, -4.248, 12.561], [9.438, -7.685, 12.734], [9.548, -12.759, 12.672], [3.91, -10.259, 13.145], [3.894, -5.174, 13.028], [2.048, -9.39, 12.955], [2.05, -4.342, 12.769], [5.598, -9.094, 13.312], [5.622, -4.076, 13.216], [5.498, -6.683, 13.43], [5.49, -11.686, 13.674], [11.047, -8.821, 13.214], [10.901, -14.164, 13.422], [11.133, -6.539, 14.531], [10.979, -11.47, 13.681], [2.905, -6.603, 14.063], [2.766, -1.296, 14.707], [1.188, -7.727, 13.934], [1.343, -2.749, 13.838], [7.219, -10.533, 13.783], [7.106, -5.464, 13.628], [8.534, -6.951, 14.376], [8.514, -12.165, 14.326], [10.075, -21.566, 15.827], [7.7, -19.831, 16.387], [5.488, -18.359, 15.431], [3.308, -16.656, 16.026], [1.095, -14.834, 16.309], [10.19, -18.1, 16.002], [7.97, -16.368, 16.279], [5.562, -14.83, 16.239], [3.318, -13.18, 16.166], [1.063, -11.398, 16.27], [10.362, -14.847, 15.742], [7.898, -13.132, 16.081], [5.498, -21.698, 16.026], [3.337, -19.995, 16.165], [0.987, -18.297, 16.616], [10.11, -23.272, 18.373], [7.86, -21.642, 18.424], [5.569, -19.93, 18.401], [3.371, -18.245, 18.512], [1.044, -16.454, 18.508], [10.132, -19.92, 18.396], [7.912, -18.213, 18.469], [5.617, -16.573, 18.402], [3.357, -14.877, 18.486], [1.043, -13.158, 18.485], [10.14, -16.55, 18.406], [7.889, -14.806, 18.504], [5.602, -13.188, 18.448], [3.375, -11.493, 18.486], [1.047, -9.83, 18.55], [10.179, -21.643, 20.786], [7.896, -19.948, 20.786], [5.614, -18.253, 20.786], [3.331, -16.558, 20.786], [1.048, -14.864, 20.786], [10.179, -18.253, 20.786], [7.896, -16.558, 20.786], [5.614, -14.864, 20.786], [3.331, -13.169, 20.786], [1.048, -11.474, 20.786], [10.179, -14.864, 20.786], [7.896, -13.169, 20.786], [5.614, -21.643, 20.786], [3.331, -19.948, 20.786], [1.048, -18.253, 20.786], [10.179, -23.338, 23.116], [7.896, -21.643, 23.116], [5.614, -19.948, 23.116], [3.331, -18.253, 23.116], [1.049, -16.558, 23.116], [10.179, -19.948, 23.116], [7.896, -18.253, 23.116], [5.614, -16.558, 23.116], [3.331, -14.864, 23.116], [1.049, -13.169, 23.116], [10.179, -16.558, 23.116], [7.896, -14.864, 23.116], [5.614, -13.169, 23.116], [3.331, -11.474, 23.116], [1.049, -9.779, 23.116]]}, "notes_on_the_results": {"warnings": ["The ceramic's highest atom, from which the height is taken, is one O that stands 0.31 Å higher than the top of the bare face. It needn't have risen alone."]}, "run_times": ["search of a film's placings with PET-MAD (156 atoms): 149 s on 16 vCPUs (Intel Xeon).", "r²SCAN+rVV10 relaxation of a slab, 5 runs (60 to 156 atoms): 103 to 764 s each on 16 vCPUs (AMD EPYC, Intel Xeon).", "r²SCAN+rVV10 levels of a slab (156 atoms): 113 s on 16 vCPUs (AMD EPYC)."]}